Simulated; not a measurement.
{"formula": "Rb3TlCl6", "space_group": "P2_1/c", "property": "dielectric response", "method": {"name": "r²SCAN perturbation theory for the field, and r²SCAN+rVV10 finite displacements for the vibrations, at 0 K", "program": "dft", "known_error": "In our tests against measurements, in r²SCAN, electronic permittivities of main-group and closed-shell compounds were typically 4% too high (65 crystals), and static ones under 20 were 4% off (85, mostly measured at room temperature)."}, "notes": ["The indices and the reflectance, at normal incidence, hold well below the gap and above the vibrations, and the polarisability is by Clausius and Mossotti's relation. A single permittivity is a mean over directions, and the single index and the reflectance follow from the mean electronic permittivity. The principal indices are listed lowest first, and the birefringence is their spread.", "Tensors have x along a and y in the plane of a and b, and a Born tensor is that of the atom at its site's listed position, with a row for each direction of the field. An element's sites are numbered in the structure's order.", "The listed frequencies are harmonic, at Γ and transverse, with each degenerate set given once. Stability away from Γ wasn't calculated.", "The values leave out spin–orbit coupling.", "The remaining notes are on the crystal's structure and ground state.", "The gap of a halide in r²SCAN+rVV10 is typically 25 to 35% too narrow, by our tests."], "values": {"static_permittivity": 6.97, "electronic_permittivity": 2.85, "ionic_permittivity": 4.12, "refractive_index": 1.69, "principal_refractive_indices": [1.679, 1.687, 1.698], "birefringence": 0.019, "reflectance_below_the_gap": 0.066, "electronic_polarisability_Å3_per_formula_unit": 27.9, "static_permittivity_tensor": [[6.25, 0, 0.3], [0, 7.81, 0], [0.3, 0, 6.84]], "electronic_permittivity_tensor": [[2.88, 0, 0], [0, 2.82, 0], [0, 0, 2.85]], "born_charges_e": [{"site": "Rb1", "mean": 1.23, "tensor": [[1.2, -0.02, -0.01], [0.01, 1.23, 0.11], [-0.02, 0.1, 1.26]]}, {"site": "Rb2", "mean": 1.3, "tensor": [[1.35, -0.02, -0.06], [0.04, 1.33, 0.03], [-0.07, -0.01, 1.2]]}, {"site": "Rb3", "mean": 1.2, "tensor": [[1.25, 0.04, 0.08], [0.11, 1.17, 0.01], [0.12, -0.04, 1.2]]}, {"site": "Tl1", "mean": 3.12, "tensor": [[3.14, 0.02, -0.05], [0.06, 3.04, -0.08], [0.03, 0.03, 3.18]]}, {"site": "Tl2", "mean": 3.2, "tensor": [[3.29, -0.04, 0.06], [-0.03, 3.09, 0.01], [0.02, -0.06, 3.22]]}, {"site": "Cl1", "mean": -1.18, "tensor": [[-1.03, 0.18, -0.09], [0.22, -1.43, 0.26], [-0.15, 0.33, -1.08]]}, {"site": "Cl2", "mean": -1.14, "tensor": [[-1.51, -0.01, 0.34], [0, -0.79, 0.01], [0.38, 0.05, -1.14]]}, {"site": "Cl3", "mean": -1.15, "tensor": [[-1.1, -0.2, -0.26], [-0.26, -1.15, -0.35], [-0.3, -0.33, -1.2]]}, {"site": "Cl4", "mean": -1.13, "tensor": [[-1.26, 0.42, 0.09], [0.4, -1.2, -0.05], [0.08, -0.05, -0.92]]}, {"site": "Cl5", "mean": -1.16, "tensor": [[-1.14, 0.36, -0.23], [0.33, -1.21, 0.27], [-0.19, 0.28, -1.13]]}, {"site": "Cl6", "mean": -1.13, "tensor": [[-0.98, -0.08, 0.15], [-0.08, -1.03, 0.24], [0.14, 0.23, -1.39]]}], "infrared_active_frequencies_cm-1": [30, 32, 35, 38, 40, 41, 43, 46, 47, 50, 52, 53, 55, 56, 61, 62, 63, 69, 73, 73, 76, 81, 82, 83, 86, 90, 93, 94, 95, 99, 99, 100, 101, 106, 107, 113, 113, 116, 117, 121, 124, 126, 127, 131, 138, 138, 140, 147, 147, 152, 161, 192, 193, 215, 219, 224, 227, 238, 240, 247, 253, 264, 268], "permittivity_that_each_adds": [0.2, 0.01, 0.29, 0.14, 0.1, 0.07, 0.03, 0.01, 0.1, 0.07, 0.13, 0.04, 0.05, 0.13, 0.0, 0.0, 0.05, 0.02, 0.03, 0.01, 0.12, 0.07, 0.09, 0.01, 0.02, 0.03, 0.0, 0.13, 0.04, 0.01, 0.01, 0.0, 0.0, 0.16, 0.0, 0.19, 0.09, 0.12, 0.02, 0.25, 0.0, 0.02, 0.22, 0.05, 0.26, 0.17, 0.04, 0.03, 0.0, 0.0, 0.04, 0.02, 0.05, 0.06, 0.05, 0.0, 0.04, 0.02, 0.11, 0.01, 0.05, 0.02, 0.0], "other_optical_frequencies_cm-1": [31, 35, 38, 38, 43, 47, 49, 51, 54, 59, 60, 62, 64, 66, 69, 70, 76, 77, 79, 82, 85, 85, 90, 92, 92, 97, 98, 99, 105, 108, 125, 125, 133, 134, 134, 139, 143, 145, 148, 152, 153, 159, 163, 168, 174, 177, 183, 185, 193, 215, 251, 251, 264, 267], "highest_polar_longitudinal_frequency_cm-1": 271}, "structure": {"cell": {"a": 13.186, "b": 7.868, "c": 12.403, "beta": 107.83}, "sites": [["Rb", "4e", 0.0952, 0.0486, 0.3588], ["Rb", "4e", 0.316, 0.5642, 0.2623], ["Rb", "4e", 0.3176, 0.0697, 0.1166], ["Tl", "2a", 0, 0, 0], ["Tl", "2d", 0.5, 0, 0.5], ["Cl", "4e", 0.099, 0.2227, 0.6076], ["Cl", "4e", 0.1228, 0.4985, 0.376], ["Cl", "4e", 0.1276, 0.6907, 0.6509], ["Cl", "4e", 0.3464, 0.7012, 0.0064], ["Cl", "4e", 0.348, 0.2086, 0.3932], ["Cl", "4e", 0.4987, 0.6404, 0.8075]], "relaxed_in": "r²SCAN+rVV10", "starting_structure": "a measured one from the Crystallography Open Database"}, "ground_state": {"method": "r²SCAN+rVV10", "program": "dft", "energy_above_hull_meV_per_atom": 0, "magnetic_order": "none"}, "notes_on_the_results": {"notes": ["Of the 4.12 that the ions add to the mean permittivity, 0.29 comes from the vibration at 35 cm⁻¹ (kinetic energy 64% Rb, 22% Tl and 14% Cl). The lowest vibration that adds 0.1 or more is at 30 cm⁻¹ (37% Tl, 34% Rb and 30% Cl), and adds 0.20. The polar vibrations' mean frequency, weighted by what each adds and taken over inverse squares, is 61 cm⁻¹.", "The lowest optical vibration's kinetic energy is 37% Tl, 34% Rb and 30% Cl, and the highest one's 85% Cl and 15% Tl.", "The structure's symmetry forbids piezoelectricity."]}, "run_times": {"this_property": ["r²SCAN+rVV10 finite-difference Γ-point phonons with their ground state (40 atoms, 18 k-points): 19 min on 16 vCPUs (Intel Xeon).", "r²SCAN DFPT permittivity and Born charges with their ground state (40 atoms, 18 k-points, further k-points of its own for the field's response): 86 s on 16 vCPUs (Intel Xeon).", "Together these used 5.5 vCPU-hours."]}}